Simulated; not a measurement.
{"formula": "VS2", "space_group": "P-3m1", "property": "phonon spectrum", "method": {"name": "harmonic phonons by finite displacements in r²SCAN+rVV10", "program": "Our DFT code for the forces and phonopy 4.13 for the interpolation, with our own scripts for the force constants and sums", "known_error": "In our tests of r²SCAN, 11 of 136 crystals with a measured structure had an imaginary mode, and in 7 crystals whose lowest mode was at 20i to 73i cm⁻¹, VASP's lay within 9 cm⁻¹ of it."}, "notes": ["The force constants are from frozen waves at 8 distinct wavevectors, on a superlattice that is at least 11 Å across.", "The electrons are smeared by 0.15 eV, which weakens any anomaly that comes from the Fermi surface.", "The zone's boundary is listed only where a wave doubles the cell.", "The k-points can move a metal's low modes far: in our tests a denser mesh raised one by half in one metal, and made a large imaginary one real in another.", "The spectrum is that of this magnetic state, and weak moments that the real metal lacks could hide an instability.", "A negative frequency is an imaginary one.", "The remaining notes are on the crystal's structure and ground state.", "A real form can lie above another if it is made at high pressure or temperature. DFT can also misrank two forms, as r²SCAN puts rutile above anatase, and hcp Co above bcc.", "r²SCAN+rVV10 can give a metal moments that are too large, or that the real one lacks, and can choose the wrong order."], "caution": "Some of these results are doubtful; see the notes after them.", "values": {"has_imaginary_modes": true, "most_imaginary_frequency_cm-1": -61, "most_imaginary_at": "K", "highest_frequency_cm-1": 408, "optical_frequencies_at_gamma_cm-1": [133, 133, 247, 247, 354, 393], "frequencies_at_zone_boundary_cm-1": {"M": [-28, 103, 134, 196, 254, 300, 314, 328, 371], "L": [19, 101, 120, 193, 258, 296, 313, 335, 366], "A": [41, 41, 64, 140, 140, 243, 243, 342, 408]}, "dispersion_cm-1": {"(ζ, 0, 0)": {"ζ = 0": [0, 0, 0, 133, 133, 247, 247, 354, 393], "ζ = 1/8*": [40, 62, 96, 160, 189, 248, 262, 354, 383], "ζ = 1/4*": [86, 95, 136, 200, 248, 262, 289, 344, 372], "ζ = 3/8*": [85, 103, 126, 203, 252, 301, 308, 322, 374], "ζ = 1/2": [-28, 103, 134, 196, 254, 300, 314, 328, 371]}, "(ζ, ζ, 0)": {"ζ = 0": [0, 0, 0, 133, 133, 247, 247, 354, 393], "ζ = 1/6": [14, 103, 154, 217, 253, 282, 289, 353, 356], "ζ = 1/4*": [-79, 100, 131, 251, 269, 292, 316, 331, 349], "ζ = 1/3": [-61, -61, 137, 281, 281, 285, 312, 333, 333], "ζ = 1/2": [-28, 103, 134, 196, 254, 300, 314, 328, 371]}, "(0, 0, ζ)": {"ζ = 0": [0, 0, 0, 133, 133, 247, 247, 354, 393], "ζ = 1/8*": [16, 16, 24, 134, 134, 246, 246, 352, 396], "ζ = 1/4*": [29, 29, 45, 136, 136, 245, 245, 347, 401], "ζ = 3/8*": [38, 38, 59, 139, 139, 244, 244, 344, 406], "ζ = 1/2": [41, 41, 64, 140, 140, 243, 243, 342, 408]}}, "density_of_states": {"bin_width_cm-1": 25, "percent_of_modes": [1, 2, 5, 5, 7, 8, 1, 2, 5, 6, 11, 9, 10, 11, 8, 2, 0], "percent_imaginary": 5.1}, "mean_frequency_cm-1": null, "zero_point_energy_meV_per_atom": null, "vibrational_entropy_J_per_K_mol_atoms": null, "isochoric_heat_capacity_J_per_K_mol_atoms": null}, "measured": ["Measured: highest zone-centre phonon 390 cm⁻¹ (powder, 5 K, far-infrared absorption in a CsI pellet)."], "structure": {"cell": {"a": 3.257, "c": 5.747}, "sites": [["V", "1a", 0, 0, 0], ["S", "2d", "1/3", "2/3", 0.2472]], "relaxed_in": "r²SCAN+rVV10", "starting_structure": "a calculated one from the Materials Project"}, "ground_state": {"method": "r²SCAN+rVV10", "program": "our DFT code", "energy_above_hull_meV_per_atom": 27, "magnetic_order": "ferromagnetic", "kind_of_order_is_decided_in_this_method": false}, "notes_on_the_results": {"notes": ["The imaginary modes weren't calculated again with more k-points, although too few can make one where the bands are steep.", "There are imaginary modes at 3 of the 8 wavevectors that were calculated. The lowest calculated mode is 61i cm⁻¹ at K. It has 82% of its kinetic energy on V and 18% on S, and moves the atoms mostly perpendicular to c. V moves furthest. So in r²SCAN the crystal would distort at 0 K, but that functional can invent such a mode in a magnetic metal. In our test it gave a stable ferromagnet (hcp Co) a mode of about 250i cm⁻¹ in two codes, where PBEsol has a real one at 266 cm⁻¹. The interpolation between the waves goes down to 79i cm⁻¹, which may be its own error.", "The sums over the modes don't count as values, since they need every mode to be real. With every imaginary mode, which is 5.1% of all, taken as a real one of the same size, the sums over the zone give a mean frequency of 224 cm⁻¹, a zero-point energy of 41.6 meV per atom, and at 298 K an entropy of 29.1 and a heat capacity of 22.3 J/(K·mol of atoms).", "It's calculated as a metal, without LO–TO splitting, so if the real crystal has a gap, the top of each band of modes may be too low.", "The forces are those of its calculated ferromagnetic order at 0 K.", "The dispersion's lines are in the reciprocal axes of the conventional cell, and run from Γ up to the wave that doubles the primitive cell. A point with * is interpolated, which is least sure for the lowest branches, and can make a real mode imaginary. A mode with * that lies below the lowest calculated one may be the interpolation's own error. Here the interpolation may well make the lowest modes too soft.", "The remaining notes are on the crystal's structure and ground state.", "Another structure of this formula, one from the Materials Project in space group P6_3/mmc, lies 13 meV per atom below the crystal.", "The magnetic order is undecided, since the lowest states are too close to rank with confidence.", "The V ions lie on a symmetry axis and, by a rough count from the net moment, may have their d level partly filled, and no run started from a Jahn–Teller distortion that alternates from ion to ion. So r²SCAN+rVV10 could have missed a gap that needs such a distortion, or an order of the orbitals or charges.", "The ground state's bands, in r²SCAN+rVV10, touch or overlap only slightly, and that functional can close a real gap."]}, "run_times": {"this_property": ["Our DFT code, r²SCAN+rVV10 single point, 24 runs (spin-polarised): from 28 s (3 atoms, 2,592 k-points) to 3.1 min (18 atoms, 432 k-points) on 16 vCPUs (AMD EPYC), summing to 28 min.", "phonopy, phonon spectrum and thermal properties from given force constants (3 atoms): 2 s on 4 vCPUs (AMD EPYC).", "phonopy, phonon density of states from given force constants (3 atoms): 2 s on 4 vCPUs (AMD EPYC).", "phonopy, phonon dispersion from given force constants (3 atoms): 2 s on 4 vCPUs (AMD EPYC).", "Together these used 7.5 vCPU-hours."]}}